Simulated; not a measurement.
{"formula": "La2Pd4GeP3", "space_group": "P4mm", "property": "relaxed structure and formation energy", "method": {"name": "r²SCAN", "program": "dft", "known_error": "On compounds other than oxides and halides in our tests, it missed measured formation enthalpies by 0.06 eV per atom and volumes by 1.6% on average. Its competing phases and elements may have used any of our builds. Put on one zero, their energies agreed within 0.13 meV per atom in nine of ten, but about one magnetic run in fifty ended in another state."}, "notes": ["A learned potential took the relaxation's first steps, and DFT finished it. No distortion of lower symmetry was looked for, except any that an order of spins or orbitals brings, so the crystal may be unstable against one.", "The hull is built from a list of measured and predicted phases of these elements, in the same method. Most of those were relaxed by a learned potential and then loosely by DFT, which in a few left the potential's cell as it was.", "In our tests the cohesive energies of 22 transition metals missed by 0.4 eV per atom on average, and a compound carries its elements' errors in proportion.", "The states at the Fermi level are averaged over about 0.1 eV.", "A label such as La1 counts that element's sites, in the structure's order.", "Our list of phases has no other structure of this formula, so none was compared."], "values": {"formation_energy_eV_per_atom": -1.047, "energy_above_hull_meV_per_atom": 31, "cohesive_energy_eV_per_atom": 4.88, "band_gap_eV": 0.0, "states_at_fermi_level_per_eV_per_atom": 0.35, "unenhanced_sommerfeld_coefficient_mJ_per_K2_per_mol_of_atoms": 0.83, "density_g_per_cm3": 7.98, "volume_Å3_per_atom": 18.09, "magnetic_order": "none", "dimensions_of_bonding": 3, "is_polar": true, "nearest_neighbours_Å": {"P–P": 2.27, "Ge–P": 2.38, "Pd–P": 2.48, "La–P": 3.19}, "neighbours": {"La1": "8 P (4 at 3.19 and 4 at 3.23 Å) and 8 Pd (4 at 3.21 and 4 at 3.26 Å) [1 more P at 3.79 Å]", "La2": "4 P at 3.20 Å, 8 Pd (4 at 3.26 and 4 at 3.42 Å) and 4 Ge at 3.27 Å [1 more P at 3.80 Å]", "Pd1": "4 P (2 at 2.50 and 2 at 2.53 Å), 4 Pd at 3.00 Å and 4 La (2 at 3.21 and 2 at 3.26 Å) [PdP₄ tetrahedron, angles 107 to 116°]", "Pd2": "2 P at 2.48 Å, 2 Ge at 2.54 Å, 4 Pd at 3.00 Å and 4 La (2 at 3.26 and 2 at 3.42 Å)", "Ge": "1 P at 2.38 Å, 4 Pd at 2.54 Å and 4 La at 3.27 Å", "P1": "1 Ge at 2.38 Å, 4 Pd at 2.53 Å and 4 La at 3.20 Å", "P2 and P3": "1 P at 2.27 Å, 4 Pd at 2.48 to 2.50 Å and 4 La at 3.19 to 3.23 Å"}, "lowest_mixture_of_other_formulas": [{"formula": "La2Pd4P3", "space_group": "I-4m2", "share_of_atoms": 0.643, "formation_energy_eV_per_atom": -1.188, "structure_is_by_analogy": true}, {"formula": "PdGe", "space_group": "Pnma", "share_of_atoms": 0.2, "formation_energy_eV_per_atom": -0.418, "structure_is_from": "the Materials Project"}, {"formula": "LaP", "space_group": "Fm-3m", "share_of_atoms": 0.114, "formation_energy_eV_per_atom": -1.823, "structure_is_from": "the Materials Project"}, {"formula": "PdP2", "space_group": "C2/c", "share_of_atoms": 0.043, "formation_energy_eV_per_atom": -0.497, "structure_is_from": "the Materials Project"}], "energy_above_that_mixture_meV_per_atom": 31}, "structure": {"cell": {"a": 4.245, "c": 10.037}, "sites": [["La", "1a", 0, 0, 0], ["La", "1b", 0.5, 0.5, 0.4869], ["Pd", "2c", 0.5, 0, 0.2402], ["Pd", "2c", 0.5, 0, 0.7538], ["Ge", "1a", 0, 0, 0.6153], ["P", "1a", 0, 0, 0.3779], ["P", "1b", 0.5, 0.5, 0.1085], ["P", "1b", 0.5, 0.5, 0.8819]], "relaxed_in": "r²SCAN", "before_relaxation": {"source": "a calculated one, made by putting other elements into a structure from the Materials Project or the Crystallography Open Database and relaxing it with the learned potential PET-OMat", "space_group": "P4mm", "cell": {"a": 4.259, "c": 10.07}, "sites": [["La", "1a", 0, 0, 0], ["La", "1b", 0.5, 0.5, 0.4891], ["Pd", "2c", 0.5, 0, 0.241], ["Pd", "2c", 0.5, 0, 0.7557], ["Ge", "1a", 0, 0, 0.6158], ["P", "1a", 0, 0, 0.3771], ["P", "1b", 0.5, 0.5, 0.1079], ["P", "1b", 0.5, 0.5, 0.8823]]}}, "notes_on_the_results": {"notes": ["Through its 8 P, La1 shares faces with 4 La, edges with 4 La and 8 Pd, and corners with 16 Pd. Through its 4 P, La2 shares edges with 4 La and 4 Pd, and corners with 4 La (La–P–La 140°) and 8 Pd. Through its 4 P, Pd1 shares edges with 4 La and 4 Pd, and corners with 8 La and 4 Pd (Pd–P–Pd 114 to 116°). Through its 2 P, Pd2 shares edges with 2 La, and corners with 4 La and 6 Pd (Pd–P–Pd 74 to 118°). That count leaves out Ge.", "The formation energy is relative to double hcp La, fcc Pd (ferromagnetic in r²SCAN, unlike the real metal; the moments lower that metal by about 10 meV per Pd atom), diamond Ge and black P (measured enthalpies usually start from red P or else from white P, which lies higher).", "No lower state came from starting with parallel spins."]}, "run_times": {"relaxation_and_ground_state": ["The learned potential PET-MAD, first guess at the structure, which DFT may not use (10 atoms): 14 s on 4 vCPUs (AMD EPYC).", "r²SCAN single point, 5 runs (10 atoms): from 13 s (196 k-points, light settings) to 28 s (486 k-points) on 4 vCPUs (AMD EPYC), summing to 1.7 min.", "r²SCAN relaxation (10 atoms, 216 k-points, 5 steps): 29 s on 4 vCPUs (AMD EPYC).", "r²SCAN single point with band energies (10 atoms, 256 k-points, bands at 126 k-points): 17 s on 16 vCPUs (AMD EPYC).", "Together these used 14 vCPU-minutes."]}}